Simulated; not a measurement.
{"formula": "MgSn(BO3)2", "space_group": "R-3", "property": "pair of antisites", "of": {"defect": "Mg and Sn on each other's sites", "charge": 0}, "method": {"name": "r²SCAN supercell, relaxed in a fixed cell", "program": "our DFT code", "known_error": "It wasn't checked against measurement; in our tests larger cells changed it by up to 0.52 eV, and may change it by more where the two atoms aren't neighbours or leave their sites."}, "notes": ["Two nearby atoms of unlike elements, from among B, Mg and Sn, were exchanged in a supercell of 130 atoms that repeats every 11.0 Å, and all atoms were relaxed in the fixed cell.", "Only the neutral defect was calculated, though in a crystal with a gap a charged one may cost less.", "The values leave out spin–orbit coupling.", "The remaining notes are on the crystal's structure and ground state.", "The gap in r²SCAN is typically 20 to 30% too narrow, by our tests."], "values": {"energy_to_exchange_two_nearby_atoms_eV": 1.79}, "structure": {"cell": {"a": 4.715, "c": 14.937}, "sites": [["Mg", "3a", 0, 0, 0], ["Sn", "3b", 0, 0, 0.5], ["B", "6c", 0, 0, 0.248], ["O", "18f", 0.0024, 0.2932, 0.2485]], "relaxed_in": "r²SCAN", "starting_structure": "a calculated one from the Materials Project"}, "ground_state": {"method": "r²SCAN", "program": "our DFT code", "energy_above_hull_meV_per_atom": 0, "magnetic_order": "none"}, "repeats": [{"of": "a swap", "report": ["Swap, by VASP in r²SCAN, with the atoms where our DFT code left them: 1.78 eV.", "It ran on the relaxation's k-points, where it gave 1.78 eV, and takes the first calculation's correction for finer ones. Its own bands weren't checked for crowding by electrons or holes.", "The repeat keeps the first calculation's atoms and supercell, so it doesn't show whether a lower form was missed, or test the supercell's size."]}], "notes_on_the_results": {"notes": ["The cheapest pair is Mg–Sn (3.69 Å), whose exchange takes 1.79 eV.", "The mean distance to the atoms that were nearest to each site goes from 2.11 to 2.08 Å with Sn on Mg's site (6 O) and from 2.07 to 2.11 Å with Mg on Sn's site (6 O, which end at 2.05 to 2.22 Å).", "The crystal's gap in r²SCAN is 4.68 eV, and the swap leaves 6.0 electrons in it, about 0.5 eV above the valence band. Its empty levels lie down to about 0.2 eV under the conduction band, and further filled levels lie up to about 0.2 eV above the valence band.", "A learned potential (PET-OMat) gave DFT its first guess, and found no other low minimum by pushing the atoms around this pair, leaving aside any in which it goes back. Further pairs were relaxed only with that potential, which puts B–Mg (3.01 Å) and B–Sn (2.98 Å) higher, though it can misrank them."]}, "run_times": {"this_property": ["The learned potential PET-OMat, relaxations of a supercell with an antisite pair (130 atoms, 3 defect positions): 1.8 min on 16 vCPUs (AMD EPYC).", "Our DFT code, r²SCAN relaxation in a fixed cell, 2 runs (130 atoms, 2×2×2 k-mesh, 5 steps): 44 to 50 s each on 16 vCPUs (AMD EPYC).", "Our DFT code, r²SCAN single point, 3 runs (130 atoms): from 62 s (2×2×2 k-mesh, spin-polarised) to 1.9 min (3×3×3 k-mesh) on 16 vCPUs (AMD EPYC), summing to 4.0 min.", "Our DFT code, r²SCAN single point, 2 runs (10 atoms): 10 s (104 k-points) and 24 s (351 k-points) on 4 vCPUs (AMD EPYC).", "Together these used 2.0 vCPU-hours.", "Its runs, timed or not, include those on the perfect crystal."]}}